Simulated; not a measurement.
{"material": "Im-3m Cr(111) on R-3m RbHoO₂(0001)", "family": "metals on semiconductors and insulators", "design": {"substrate": "RbHoO2", "film": "Cr", "fit": 1}, "method": "One abrupt interface between two stoichiometric slabs in vacuum, at 0 K, with the film strained to the substrate. Indices are on the axes of each space group's standard setting. Each crystal was relaxed beforehand in r²SCAN+rVV10 in VASP. The learned potential PET-MAD ranked its faces and endings, and with D3 chose the arrangement, and but for magnetic metals and some other magnets set the film's thinning and inner displacements and each slab's far face, which DFT holds as they are. r²SCAN+rVV10 in our DFT code (PAW, 480 eV, dipole correction) relaxed up to 6 Å on each side of the interface, and the same atoms of each slab alone, for up to three pairs of endings. The values are those of the pair with the highest work of separation less the cost of its two cuts, which is the potential's less what the bare slabs gain in DFT. Band edges are those of the unstrained bulk crystals in HSE06, plus any spin–orbit shift from r²SCAN in VASP, lined up by the atoms' potentials in each slab's middle, and followed to the interface along any field there.", "check_against_measurements": {"summary": "The barriers were compared with published measurements on 249 pairs, whatever face was measured and with a pair's two barriers related by its measured gap, and were 0.45 eV off for electrons and 0.53 for holes (root mean square), with the largest misses on wide gaps. Their differences between two substrates under one metal beat predicting none, though for electrons only narrowly without the gaps of over 5 eV, but those between two metals on one substrate didn't: they were 0.44 eV off against 0.38, though 70% of those measured at 0.2 eV or more had the right sign. The works were compared with those of 62 pairs, mostly from liquid drops on ceramics or glass and then raised by 28% (the median by which the solid metals' calculated surface energies exceed their liquids' measured surface tensions), and were 0.76 J/m² too high on average, most of all on nitrides, SiC and diamond, and their differences were worse than predicting none (1.04 against 0.54 J/m²). The dipole is unchecked. Where two metals' barriers were calculated to differ by 0.65 eV or more, the measured difference was typically a third of that, so a ranking of metals is the calculation's, and may not hold in real contacts. The 25 electron barriers that were calculated at 0.6 eV or less, with 1.5 eV or more for holes, were 0.5 eV too low on average. About a fifth of the library was added after this comparison: most of its magnets, ordered alloys and semimetals, every crystal of over 24 atoms, and those with Pr, Nd or a noble gas. Eleven electron barriers with those metals, seven of them Cr's, were then 0.77 eV off, or 0.43 without Cr on BN, which was 2.2 eV too low. Three more were stopped unfinished.", "properties": {"electron barrier": {"bar": "missed, with an error in a change of substrate of 0.63 eV, against a bar of 0.40 and 1.31 for predicting no change", "least_change_taken_as_resolved": "0.65 eV"}, "hole barrier": {"bar": "missed, with an error in a change of substrate of 0.80 eV, against a bar of 0.40 and 1.71 for predicting no change", "least_change_taken_as_resolved": "0.8 eV"}}, "failed": {"a barrier's change between two metals on one substrate": "an error of 0.44 eV, against a bar of 0.40 and 0.38 for predicting no change", "work of separation": "an error in a change of 1.04 J/m², against a bar of 0.45 and 0.54 for predicting no change"}}, "known_limit": "Against measurements of liquid metals on crystals with a gap, this method's works of separation did worse than predicting no change. They are those of ideal, clean faces, and can be many times the measured ones, above all on diamond, SiC and nitrides. Where our DFT code holds a lanthanide's 4f shell in the core, it uses pslibrary's PAW files with an added f projector. That projector was set by agreement with VASP, so a repeat in VASP isn't wholly independent.", "warnings": ["r²SCAN makes chromium's moments several times too large, and its real order is a spin-density wave, so these values needn't be real chromium's.", "The 4f electrons of Ho are held in the core, as for a trivalent atom, by pslibrary's PAW files with an added f projector that was set by agreement with VASP.", "Chromium's calculated lattice constant is 2.3% over the measured one, so the strains aren't real chromium's.", "Nothing tests how far the two crystals would react in time, or whether this interface could be grown. Other faces, endings or oxygen contents can give very different values."], "caution": "Some of these results are doubtful; see the notes after them.", "substrate": {"formula": "RbHoO2", "space_group": "R-3m", "lattice_lengths_A": [3.446, 3.446, 19.424], "face": "(0001)", "cells_in_the_ending": 2, "outer_planes_before_relaxing": "Rb, O₂ at 2.1 Å", "on_the_relaxed_bare_face": "each element's outermost atom lies at a depth of 0.0 Å for Rb, 1.8 Å for O and 2.9 Å for Ho", "hse06_gap_eV": 5.06, "r2scan_rvv10_gap_without_spin_orbit_coupling_eV": 4.07, "spin_orbit_coupling_included": true, "bare_ionisation_energy_eV": 2.22, "bare_electron_affinity_eV": -2.85}, "film": {"formula": "Cr", "space_group": "Im-3m", "lattice_lengths_A": [2.951, 2.951, 2.951], "face": "(111)", "cells_in_the_ending": 1, "outer_planes_before_relaxing": "Cr, Cr at 0.9 Å, Cr at 1.7 Å, Cr at 2.6 Å", "space_group_note": "The group is that without the spins. The cell was relaxed in a magnetic order of lower symmetry.", "note": "The lattice lengths are the unstrained crystal's, and the bare levels the strained film's.", "bare_work_function_eV": 3.67}, "fit": "3 cells of Cr(111) on 4 of RbHoO₂(0001), with [11-2] along [1-210], in 41.1 Å² and 90 atoms; the film is strained by −4.7% and −4.7% in the plane and +5.1% along its normal", "values": {"electron_barrier_eV": 4.33, "hole_barrier_eV": 0.73, "work_of_separation_J_per_m2": 0.32, "shortest_distance_across_A": 3.74, "interface_dipole_eV": 2.19}, "standard_errors": {}, "definitions": {"electron_barrier_eV": "The substrate's conduction edge less the Fermi level.", "hole_barrier_eV": "The Fermi level less the substrate's valence edge.", "work_of_separation_J_per_m2": "The energy to part the interface into two relaxed slabs, with the film still strained.", "shortest_distance_across_A": "The shortest distance between an atom of the substrate and one of the film.", "interface_dipole_eV": "How far joining raises the film's levels against the substrate's, from where a common vacuum level puts them."}, "search": ["the learned potential PET-MAD, with D3's dispersion, relaxed 32 placings, and has a work of separation of 0.48 J/m² for this one", "RbHoO₂(0001) is made neutral by a partly filled outer plane, and ends, before relaxing and in 2 cells of its face, in Rb, O₂ at 2.1 Å", "Cr ends, before relaxing and in one cell of its face, in Cr, Cr at 0.9 Å, Cr at 1.7 Å, Cr at 2.6 Å", "the potential has no spin, and was given Y in place of Ho and V in place of Cr", "in the search, magnetic Cr kept its bulk's structure throughout"], "other_endings": [], "bonding": "shortest distance across 3.74 Å (Cr–Rb, the film's atom first); contacts within 1.17 times their covalent radii and 0.7 Å of both atoms' shortest: Cr–Rb 7.3 per nm² at 3.74–4.19 Å", "magnetism": ["bulk Cr is antiferromagnetic, with 2.7 µB on Cr, which came lowest from 3 collinear starts in VASP's r²SCAN before it was relaxed, by 293 meV for each magnetic atom; longer and non-collinear orders weren't tried, and the real crystal's may differ", "in our DFT code's spheres, which differ from VASP's, its magnetic atoms nearest the interface have 2.6 to 3.1 µB on Cr, against 2.7 to 3.1 µB on Cr at the bare face; inside the slab they have 2.1 µB on Cr", "Cr's cells are counted as magnetic ones, and its slab's moments needn't cancel", "with spins started as in the bulk, the joined cell has 0.1 µB, and its parts −0.7"], "moments_of_the_structures_atoms_bohr_magnetons": [0.0, -0.0, -0.0, 0.0, 0.0, -0.0, -0.0, -0.0, 0.0, -0.0, -0.0, 0.0, 0.0, -0.0, -0.0, 0.0, -0.0, -0.04, -0.02, 0.0, 0.0, -0.05, -0.02, 0.0, -0.0, -0.0, -0.0, 0.0, 0.0, -0.0, -0.0, -0.0, 0.0, -0.0, -0.0, 0.0, 0.0, -0.0, -0.0, 0.0, -0.0, -0.04, -0.02, 0.0, 0.0, -0.05, -0.02, 0.0, -3.05, 2.79, -2.18, 2.37, -2.2, 2.22, -2.12, 2.1, -2.17, 2.06, -2.31, 2.03, -2.61, 3.12, -3.05, 2.79, -2.18, 2.37, -2.2, 2.22, -2.12, 2.1, -2.16, 2.07, -2.31, 2.02, -2.62, 3.12, -3.05, 2.79, -2.18, 2.37, -2.2, 2.22, -2.12, 2.1, -2.17, 2.06, -2.31, 2.03, -2.61, 3.07], "structure": {"cell_A": [[-6.891, 0.0, 0.0], [3.446, -5.968, 0.0], [0.0, 0.0, 48.0]], "symbols": "Rb O O Ho Ho O O Rb Rb O O Ho Ho O O Rb Rb O O Ho Ho O O Rb Rb O O Ho Ho O O Rb Rb O O Ho Ho O O Rb Rb O O Ho Ho O O Rb Cr Cr Cr Cr Cr Cr Cr Cr Cr Cr Cr Cr Cr Cr Cr Cr Cr Cr Cr Cr Cr Cr Cr Cr Cr Cr Cr Cr Cr Cr Cr Cr Cr Cr Cr Cr Cr Cr Cr Cr Cr Cr", "substrate_atoms": 48, "positions_from_the_learned_potential_A": [[-1.85, -3.06, 7.04], [-3.41, -3.95, 8.99], [-0.07, -4.01, 8.88], [0.0, -1.98, 9.98], [-1.74, -4.98, 10.13], [-1.7, -2.97, 11.26], [-0.04, -0.02, 11.21], [-0.0, -3.98, 13.31], [-3.45, -3.98, 13.31], [-1.72, -4.97, 15.41], [-0.0, -1.99, 15.41], [-3.45, -5.97, 16.54], [-1.72, -2.98, 16.54], [-0.0, -3.98, 17.68], [-3.45, -3.98, 17.68], [-0.0, -1.99, 19.78], [-1.72, -4.97, 19.78], [-1.74, -2.99, 21.77], [-3.41, -5.94, 21.82], [-3.45, -3.98, 23.08], [0.02, -3.97, 22.94], [-0.04, -2.01, 24.04], [-1.65, -4.94, 24.15], [-1.59, -2.9, 26.02], [-3.57, -0.08, 7.04], [-5.13, -0.97, 8.99], [-1.79, -1.03, 8.88], [1.73, -4.97, 9.98], [-3.46, -2.0, 10.13], [0.02, -5.95, 11.26], [1.68, -3.0, 11.21], [-1.72, -0.99, 13.31], [-5.17, -0.99, 13.31], [-3.45, -1.99, 15.41], [1.72, -4.97, 15.41], [-5.17, -2.98, 16.54], [-0.0, -5.97, 16.54], [-1.72, -0.99, 17.68], [-5.17, -0.99, 17.68], [1.72, -4.97, 19.78], [-3.45, -1.99, 19.78], [-3.46, -0.01, 21.77], [-5.13, -2.96, 21.82], [-5.17, -1.0, 23.08], [-1.71, -0.99, 22.93], [1.68, -5.0, 24.05], [-3.38, -1.95, 24.15], [0.13, -5.9, 26.06], [-5.24, -0.47, 40.96], [-0.65, -0.47, 40.06], [-2.94, -4.45, 39.16], [-5.24, -0.47, 38.27], [-0.65, -0.47, 37.37], [-2.94, -4.45, 36.48], [-5.24, -0.47, 35.58], [-0.65, -0.47, 34.69], [-2.94, -4.45, 33.79], [-5.24, -0.47, 32.9], [-0.65, -0.47, 32.0], [-2.94, -4.45, 31.11], [-5.24, -0.47, 30.21], [-0.65, -0.47, 29.31], [-1.79, -2.46, 40.96], [-4.09, -2.46, 40.06], [-2.94, -0.47, 39.16], [-1.79, -2.46, 38.27], [-4.09, -2.46, 37.37], [-2.94, -0.47, 36.48], [-1.79, -2.46, 35.58], [-4.09, -2.46, 34.69], [-2.94, -0.47, 33.79], [-1.79, -2.46, 32.9], [-4.09, -2.46, 32.0], [-2.94, -0.47, 31.11], [-1.79, -2.46, 30.21], [-4.09, -2.46, 29.31], [1.65, -4.45, 40.96], [-0.65, -4.45, 40.06], [0.5, -2.46, 39.16], [1.65, -4.45, 38.27], [-0.65, -4.45, 37.37], [0.5, -2.46, 36.48], [1.65, -4.45, 35.58], [-0.65, -4.45, 34.69], [0.5, -2.46, 33.79], [1.65, -4.45, 32.9], [-0.65, -4.45, 32.0], [0.5, -2.46, 31.11], [1.65, -4.45, 30.21], [-0.65, -4.45, 29.31]], "relaxed_positions_A": [[-1.85, -3.06, 7.04], [-3.41, -3.95, 8.99], [-0.07, -4.01, 8.88], [0.0, -1.98, 9.98], [-1.74, -4.98, 10.13], [-1.7, -2.97, 11.26], [-0.04, -0.02, 11.21], [0.0, -3.98, 13.31], [-3.45, -3.98, 13.31], [-1.72, -4.97, 15.41], [0.0, -1.99, 15.41], [-3.45, -5.97, 16.54], [-1.72, -2.98, 16.54], [0.0, -3.98, 17.68], [-3.45, -3.98, 17.68], [0.0, -1.99, 19.78], [-1.72, -4.97, 19.78], [-1.74, -3.0, 21.83], [-3.41, -5.95, 21.89], [-3.45, -3.98, 23.09], [0.01, -3.97, 22.95], [-0.04, -2.02, 24.05], [-1.65, -4.94, 24.15], [-1.6, -2.92, 26.03], [-3.57, -0.08, 7.04], [-5.13, -0.97, 8.99], [-1.79, -1.03, 8.88], [1.73, -4.97, 9.98], [-3.46, -2.0, 10.13], [0.02, -5.95, 11.26], [1.68, -3.0, 11.21], [-1.72, -0.99, 13.31], [-5.17, -0.99, 13.31], [-3.45, -1.99, 15.41], [1.72, -4.97, 15.41], [-5.17, -2.98, 16.54], [0.0, -5.97, 16.54], [-1.72, -0.99, 17.68], [-5.17, -0.99, 17.68], [1.72, -4.97, 19.78], [-3.45, -1.99, 19.78], [-3.47, -0.01, 21.83], [-5.13, -2.96, 21.89], [-5.17, -1.0, 23.09], [-1.71, -0.99, 22.94], [1.68, -5.0, 24.05], [-3.37, -1.95, 24.16], [0.13, -5.91, 26.04], [-5.24, -0.47, 40.84], [-0.65, -0.47, 39.94], [-2.94, -4.45, 39.05], [-5.24, -0.47, 38.15], [-0.65, -0.47, 37.26], [-2.94, -4.45, 36.36], [-5.24, -0.47, 35.47], [-0.65, -0.47, 34.62], [-2.94, -4.45, 33.75], [-5.24, -0.47, 32.88], [-0.64, -0.47, 32.02], [-2.95, -4.45, 31.07], [-5.24, -0.47, 30.33], [-0.62, -0.46, 29.34], [-1.8, -2.46, 40.84], [-4.09, -2.46, 39.94], [-2.94, -0.47, 39.05], [-1.8, -2.46, 38.15], [-4.09, -2.46, 37.26], [-2.94, -0.47, 36.36], [-1.8, -2.46, 35.47], [-4.09, -2.46, 34.62], [-2.94, -0.47, 33.74], [-1.8, -2.46, 32.88], [-4.09, -2.46, 32.02], [-2.94, -0.47, 31.07], [-1.8, -2.45, 30.31], [-4.12, -2.48, 29.34], [1.65, -4.45, 40.84], [-0.65, -4.45, 39.94], [0.5, -2.46, 39.05], [1.65, -4.45, 38.15], [-0.65, -4.45, 37.26], [0.5, -2.46, 36.36], [1.65, -4.45, 35.47], [-0.65, -4.45, 34.62], [0.5, -2.46, 33.75], [1.65, -4.45, 32.88], [-0.65, -4.45, 32.03], [0.5, -2.46, 31.08], [1.65, -4.45, 30.33], [-0.65, -4.44, 29.38]], "largest_force_eV_per_A": 0.037}, "notes_on_the_results": {"warnings": ["Alone, the slab of RbHoO₂ has states deep in its gap, as a face that isn't fully reconstructed does. Its bare levels, the dipole and the work may therefore be far from a real surface's, and so may the line-up where the crystals hardly bond."]}, "run_times": ["structure search with the learned potential PET-MAD and D3 (90 atoms): 85 s on 16 vCPUs (AMD EPYC).", "r²SCAN+rVV10 potentials and edges of a bulk crystal in our DFT code (4 atoms): 5 s on 16 vCPUs (AMD EPYC).", "HSE06 band edges of a bulk crystal in our DFT code (4 atoms): 18 s on 16 vCPUs (AMD EPYC).", "r²SCAN+rVV10 relaxation of a slab in our DFT code, 3 runs (42 to 90 atoms): 57 to 1,772 s each on 16 vCPUs (AMD EPYC).", "r²SCAN+rVV10 single point of a slab in our DFT code (90 atoms): 1,202 s on 60 vCPUs (Intel Xeon).", "r²SCAN+rVV10 single point of a slab in our DFT code, 2 runs (42 to 48 atoms): 57 to 139 s each on 16 vCPUs (AMD EPYC)."]}